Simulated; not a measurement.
{"formula": "Ca2AlVO5", "space_group": "Cm", "property": "magnetic ground state among collinear orders", "method": {"name": "r²SCAN+U (U = 1 eV on V)", "program": "dft", "known_error": "On oxides and halides with a U in our tests, it told rightly whether a magnet has a net moment or is an antiferromagnet in 158 of 184, missed measured ordered moments by 0.3 μB on average, and gave an order to 10 of 11 that really have none. Its competing phases and elements may have used one too. Put on one zero, their energies agreed within 0.13 meV per atom in nine of ten, but about one magnetic run in fifty ended in another state."}, "notes": ["The moments are spins alone, and a site's is that within a sphere whose radius is about 0.4 of its atom's shortest bond.", "In our tests on oxides, the gap in r²SCAN with a U missed measured ones by 0.5 eV on average, and was about as often too wide as too narrow.", "With a U, an order of the d orbitals can distort a crystal far more than it really does."], "caution": "Some of these results are doubtful; see the notes after them.", "values": {"magnetic_order": "antiferromagnetic", "kind_of_order_is_decided_in_this_method": true, "net_moment_μB_per_formula_unit": 0.0, "site_moments_μB": {"V": [1.45, -1.45]}, "list_of_orders": [{"order": "the ground state's order (spins opposed in half of the V–V pairs at 3.88 Å, all at 5.35 Å, all at 5.63 Å and all at 7.15 Å)", "energy_meV_per_magnetic_atom": -5.8}, {"order": "spins opposed in half of the V–V pairs at 3.88 Å, all at 5.35 Å, all at 5.63 Å and none at 7.15 Å", "energy_meV_per_magnetic_atom": -5.7}, {"order": "spins opposed in none of the V–V pairs at 3.88 Å, none at 5.35 Å, none at 5.63 Å and all at 7.15 Å", "energy_meV_per_magnetic_atom": -0.1}, {"order": "parallel spins", "energy_meV_per_magnetic_atom": 0}, {"order": "spins opposed in all of the V–V pairs at 3.88 Å, none at 5.35 Å, none at 5.63 Å and all at 7.15 Å", "energy_meV_per_magnetic_atom": 7.3}]}, "structure": {"cell": {"a": 7.719, "b": 14.328, "c": 5.347, "beta": 133.24}, "sites": [["Ca", "4b", 0, 0.1401, 0], ["Ca", "4b", 0.0642, 0.3597, 0.0596], ["Al", "2a", 0.1082, 0, 0.5714], ["Al", "2a", 0.4564, 0, 0.418], ["V", "4b", 0.0321, 0.25, 0.5405], ["O", "2a", 0.1805, 0, 0.3136], ["O", "2a", 0.3828, 0, 0.0157], ["O", "4b", 0.1033, 0.3961, 0.6323], ["O", "4b", 0.2798, 0.2351, 0.536], ["O", "4b", 0.2844, 0.2343, 0.0403], ["O", "4b", 0.4603, 0.3959, 0.4878]], "relaxed_in": "r²SCAN+U (U = 1 eV on V)", "starting_structure": "a calculated one from the Materials Project"}, "ground_state": {"method": "r²SCAN+U", "program": "dft", "energy_above_hull_meV_per_atom": 0}, "notes_on_the_results": {"notes": ["By their coarse meshes of k-points, the list's energies can be several meV off.", "The crystal's relaxation began in space group Ima2 with 18 atoms in the primitive cell, and didn't keep that symmetry.", "Spins are parallel out to 3.86 Å, and opposed in all of the V–V pairs at 3.90 Å and in all at 5.35 Å. The pairs that O bridges at over 140° are V–O–V at 3.86 Å (167°), all parallel; and V–O–V at 3.90 Å (167°), all opposed.", "This is the lowest state found from nine collinear starts. The list's distances and energies, per V, are from rougher runs with fewer k-points, on the structure relaxed from parallel spins. With the two compared states relaxed and with the full k-points, this state lies 10.6 meV per V below parallel spins. The list leaves out further states, from +3.5 up.", "The electrons with a U may settle in several states, and this is the lowest that a search found in this cell. The orbitals with a U have less symmetry than the starting structure, and the atoms were free to follow."]}}